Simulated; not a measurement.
{"formula": "LaIrCuIn5", "space_group": "Imm2", "property": "Bader charges", "method": {"name": "r²SCAN, with Bader's analysis of the density", "program": "our DFT code", "known_error": "In our tests on over 100 crystals, our DFT code's and VASP's mean charges of an element differed by 0.01 e in the median, and by about 0.3 e at most, in perchlorates, where our DFT code's match a calculation with all the electrons."}, "notes": ["Sites are numbered by element in the order of the structure's list, and are given only where an element's atoms differ by 0.05 e or more.", "A Bader charge is not an oxidation state: in a salt it's usually smaller, and in an alloy it also counts how the atoms share the space.", "Our own script averages the atoms' charges, and gives any maximum of the density on a bond between two like atoms of a non-metal or metalloid to those atoms.", "Electrons between the atoms, as in an electride, count as an atom's unless the density has a maximum there.", "The values leave out spin–orbit coupling."], "values": {"mean_charges_e": {"La": 1.57, "Ir": -1.51, "Cu": -0.58, "In": 0.1}, "charges_of_unlike_sites_e": {"In1": 0.08, "In2": 0.08, "In3": 0.14}, "mean_basin_volumes_Å3": {"La": 24.9, "Ir": 25.2, "Cu": 18.4, "In": 22.3}}, "structure": {"cell": {"a": 4.32, "b": 8.029, "c": 10.376}, "sites": [["La", "2a", 0, 0, 0], ["Ir", "2b", 0, 0.5, 0.2689], ["Cu", "2b", 0, 0.5, 0.7585], ["In", "2b", 0, 0.5, 0.0115], ["In", "4d", 0, 0.1909, 0.3633], ["In", "4d", 0, 0.1946, 0.6719]], "relaxed_in": "r²SCAN", "starting_structure": "a calculated one from the Open Quantum Materials Database"}, "ground_state": {"method": "r²SCAN", "program": "our DFT code", "energy_above_hull_meV_per_atom": 84, "magnetic_order": "none"}, "run_times": {"this_property": ["Our DFT code, r²SCAN single point with Bader charges (8 atoms, 540 k-points): 66 s on 4 vCPUs (Intel Xeon)."]}}